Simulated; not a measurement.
{"defect": "a vacancy of In", "place": "8.1 Å into the In₀.₅Ga₀.₅As from interface 1, the (001) interface of In₀.₅Ga₀.₅As under In₀.₅Al₀.₅As", "stack": "In₀.₅Al₀.₅As on In₀.₅Ga₀.₅As(001)", "series": ["the In vacancy in a stack of In₀.₅Al₀.₅As on In₀.₅Ga₀.₅As(001), by its depth at interface 1, the (001) interface of In₀.₅Ga₀.₅As under In₀.₅Al₀.₅As"], "model": "The clean cell has 192 atoms and is 11.8 × 11.8 Å in the plane. It repeats 19 Å of In₀.₅Ga₀.₅As and 16 Å of In₀.₅Al₀.₅As, with no vacuum. The cell is a coherent (001) superlattice of 19 Å of In₀.₅Ga₀.₅As and 16 Å of In₀.₅Al₀.₅As, with InP's r²SCAN lattice constant in the plane (a = 5.907 Å). The In₀.₅Ga₀.₅As is stretched by 0.3%. The In₀.₅Al₀.₅As is stretched by 0.3%. An alloy is ordered, so that each site's four neighbours have their sublattice's mean composition, and its band edges differ somewhat from a random one's. It was built from the ideal lattices, and r²SCAN relaxed its atoms and its period.", "method": "Plane-wave PAW DFT in our DFT code, with waves that fade out about a cutoff of 510 eV and end at 561, the one k-point (¼, ¼, ¼) and 0.01 eV of Gaussian smearing. The meta-GGA r²SCAN and the screened hybrid HSE06 each relaxed all the atoms, at a fixed lattice. The learned potential PET-MAD, which knows no charge, relaxed 68 starts near this site and proposed 31 forms. Rough neutral single points, and then the relaxed states' orbitals, suggested which charges could be stable with the Fermi level between about -0.2 and 1.2 eV on HSE06's scale below. No charge past ±4 was tried, nor past ±2 in a cell that differs from the clean one only by an O atom or an added H. r²SCAN relaxed the likeliest forms, and some that were built by rule, with the charge +3, +2, +1, 0, −1, −2 or −3. In each charge that it held, it also relaxed any new form among the lowest two that another learned potential found from those forms and 32 or more distortions. That search had two rounds, whose starts and forms are counted together, repeats included. The second had more and other distortions, and handed up to twice as many forms to r²SCAN. HSE06 relaxed the lowest of them and further starts, with the charge +3, +2, +1, 0, −1, −2 or −3. Each charge's lowest state was then solved again, in every functional, with a free spin and a search for lower electronic states. A charge counts only if it stays at the defect. Its periodic images are removed by this study's own solution of Komsa and Pasquarello's model, with a Gaussian charge and a fitted dipole between layers of calculated permittivity, lined up at the far atoms. As a check, HSE06 relaxed each state again in a cell of twice the area, without that search. A layer's band edges are calculated apart, in the same functional on a k-mesh, and lined up by the potential at its inner atoms. They are the bulk material's, and lack a thin layer's confinement, though a monolayer's are those of the lone sheet. A crystal's have r²SCAN's shift from spin–orbit coupling, which nothing else has, and a glass's lie in the tails of its bands. No energy has vibrations or temperature.", "known_errors": "Against 10 measured levels of dangling bonds at Si and SiC under SiO₂, HSE06 was 0.58 eV off on average (28% of the gap). That failed our check, as it did no better between like cases than predicting no change. On Si its +1/0 levels were on average 0.31 eV too low (28%), and its 0/−1 levels 0.13 eV too high (12%). On SiC those of a C adatom over a second-layer C, which may not be the measured centre, were 2.01 eV too high (62%). Against 46 measured levels of main-group defects in bulk crystals, placed in the middle of such stacks' channels, HSE06 gave a value for 43, and was 0.13 eV off on average (7% of the gap). That missed our marks, but beat predicting no change between like cases. Against 24 measured levels of transition metals placed likewise, HSE06 was 0.18 eV off on average (13% of the gap). That passed our check. Against 7 measured valence offsets of heterojunctions, HSE06 was 0.12 eV off on average (23% of their size). That missed our marks, but beat predicting no change between like cases. HSE06's isotropic hyperfine couplings were a median of 22% from 9 measured ones. That missed our marks, but beat predicting no change between like cases. This stack's HSE06 barrier for holes from In₀.₅Ga₀.₅As into In₀.₅Al₀.₅As, as a mean over its interfaces, is 0.00 eV (1%) over the median of 2 laboratories' measurements. A 4×4 k-mesh moved r²SCAN's formation energies of seven defects by up to 0.03 eV (about 1%) in a stack on Si that is 12 Å wide, and a Si vacancy's by 0.18 eV (about 5%) in one of 11 Å. The search for forms had one round unless the method says two, and it can miss a lower one, above all in a glass. After one round, a harder search put some charge over 0.1 eV lower in r²SCAN in 18 of 70 random defects, by 0.55 eV on average (19% of those formation energies) and up to 1.3. After two, a third round did so in 8 of 50 others, by 0.47 eV on average (23% of those formation energies) and up to 1.0. A state with fewer than two unpaired electrons had our DFT code's light search for lower electronic states, and its standard one lowered none of 180 such states. In 139 defects, VASP's r²SCAN levels on the same structures differed by 0.02 eV on average (0.8% of the first layer's HSE06 gap).", "notes": ["In HSE06's charge +3, +2, +1 and 0 a neighbouring As has moved into the vacant site and left its own, which makes another defect. So a level between such a charge and another joins two different defects.", "A cell of twice the area moves HSE06's energy of charge +1 by +0.16 eV, so the values aren't converged to better than that.", "At a level outside the gap of In₀.₅Ga₀.₅As, one of the two charges would in time give its carrier to those bands. It stays at the defect here, since this thin cell's gap is wider or its own atoms hold it."], "conventions": "Edges, levels and orbitals count from each functional's own valence edge of In₀.₅Ga₀.₅As, where that layer comes nearest to the defect. A formation energy has the Fermi level there, and exchanges atoms with tetragonal In. A solid element has its r²SCAN structure, a dense k-mesh, and no spin unless it's Cr, Mn, Fe, Co or Ni. A hybrid's energy for a metal is a doubtful zero, as the program often warned there of an unstable state, and its search lowered Co and Ni by 0.1 to 0.3 eV an atom. Atoms keep their numbers in the clean stack. The near atoms' places count from the defect's centre, with z across the layers. Each is at its periodic image nearest that, so a bond may cross the cell's edge. An IAO charge is an atom's charge in our DFT code's intrinsic atomic orbitals. A distortion includes any shift of whole layers against each other, which so small a cell can exaggerate.", "the_site_in_the_clean_stack_in_HSE06": {"atoms": [{"atom": "In60", "bonds_angstrom": ["As 2.618", "As 2.619", "As 2.620", "As 2.621"], "bond_angles_degrees": [105.2, 105.3, 111.3, 111.4, 111.4, 112.3], "iao_charge": 0.24}], "distances_between_its_neighbours_angstrom": [4.16, 4.16, 4.33, 4.33, 4.33, 4.35]}, "band_edges_eV": {"HSE06": {"In₀.₅Ga₀.₅As": {"valence": 0.0, "conduction": 0.51}, "In₀.₅Al₀.₅As": {"valence": -0.22, "conduction": 1.11}}, "HISS": {"In₀.₅Ga₀.₅As": {"valence": 0.0, "conduction": 0.83}, "In₀.₅Al₀.₅As": {"valence": -0.24, "conduction": 1.46}}, "TASK": {"In₀.₅Ga₀.₅As": {"valence": 0.0, "conduction": 0.82}, "In₀.₅Al₀.₅As": {"valence": -0.26, "conduction": 1.62}}, "r²SCAN": {"In₀.₅Ga₀.₅As": {"valence": 0.0, "conduction": 0.19}, "In₀.₅Al₀.₅As": {"valence": -0.22, "conduction": 0.85}}, "G₀W₀ from HSE06, in the bulk crystal, on HSE06's scale, with no like correction to the defect's levels": {"known_error": "G₀W₀'s edges aren't shown to be better than the hybrids'. It has no vertex terms or vibrations, its gap of Si is 1.41 eV, or 26% over the 1.12 measured at room temperature, and a start from r²SCAN made seven crystals' gaps 6 to 15% narrower.", "In₀.₅Ga₀.₅As": {"valence": -0.54, "conduction": 0.13}, "In₀.₅Al₀.₅As": {"valence": -0.81, "conduction": 0.78}}}, "lowest held charges as the Fermi level rises through the gap of In₀.₅Ga₀.₅As": {"HSE06": ["+3", "+1", "−2"], "HISS": ["+3", "+1", "−2", "−3"], "TASK": ["+1", "−1", "−2", "−3"], "r²SCAN": ["+1"]}, "charge_transition_levels": [{"charges": "+3/+2", "eV": {"HSE06": 0.24, "HISS": 0.43, "TASK": 0.1, "r²SCAN": -0.01}, "against In₀.₅Ga₀.₅As": {"in the gap": ["HSE06", "HISS", "TASK"], "under the valence edge": ["r²SCAN"]}, "in_HSE06": {"both_charges_can_be_the_lowest": false, "mass_weighted_distortion_angstrom_root_u": 8.3, "from the edges of In₀.₅Ga₀.₅As, eV": {"over_valence": 0.24, "under_conduction": 0.27}, "from the edges of In₀.₅Al₀.₅As, eV": {"over_valence": 0.46, "under_conduction": 0.87}, "at the fixed atoms of charge +3": {"vertical_level_eV": 0.57, "relaxation_energy_eV": 0.33}, "eV in a cell of twice the area": 0.27}}, {"charges": "+3/+1", "eV": {"HSE06": 0.01, "HISS": 0.22, "TASK": -0.13, "r²SCAN": -0.21}, "against In₀.₅Ga₀.₅As": {"in the gap": ["HSE06", "HISS"], "under the valence edge": ["TASK", "r²SCAN"]}, "in_HSE06": {"both_charges_can_be_the_lowest": true, "mass_weighted_distortion_angstrom_root_u": 34.1, "note": "The two charges differ in their bonds, so the distortion and any relaxation energy include that rebonding, which may have a barrier.", "from the edges of In₀.₅Ga₀.₅As, eV": {"over_valence": 0.01, "under_conduction": 0.51}, "from the edges of In₀.₅Al₀.₅As, eV": {"over_valence": 0.23, "under_conduction": 1.1}, "eV in a cell of twice the area": 0.07}}, {"charges": "+2/+1", "eV": {"HSE06": -0.23, "HISS": 0.01, "TASK": -0.36, "r²SCAN": -0.41}, "against In₀.₅Ga₀.₅As": {"under the valence edge": ["HSE06", "TASK", "r²SCAN"], "in the gap": ["HISS"]}, "in_HSE06": {"both_charges_can_be_the_lowest": false, "mass_weighted_distortion_angstrom_root_u": 33.4, "note": "The two charges differ in their bonds, so the distortion and any relaxation energy include that rebonding, which may have a barrier.", "from the edges of In₀.₅Ga₀.₅As, eV": {"over_valence": -0.23, "under_conduction": 0.74}, "from the edges of In₀.₅Al₀.₅As, eV": {"over_valence": -0.01, "under_conduction": 1.34}, "at the fixed atoms of charge +2": {"vertical_level_eV": 0.41, "relaxation_energy_eV": 0.64}, "eV in a cell of twice the area": -0.14}}, {"charges": "+1/0", "eV": {"HSE06": 0.78, "HISS": 1.02, "TASK": 0.71, "r²SCAN": 0.5}, "against In₀.₅Ga₀.₅As": {"over the conduction edge": ["HSE06", "HISS", "r²SCAN"], "in the gap": ["TASK"]}, "in_HSE06": {"both_charges_can_be_the_lowest": false, "mass_weighted_distortion_angstrom_root_u": 7.7, "from the edges of In₀.₅Ga₀.₅As, eV": {"over_valence": 0.78, "under_conduction": -0.27}, "from the edges of In₀.₅Al₀.₅As, eV": {"over_valence": 1.0, "under_conduction": 0.33}, "at the fixed atoms of charge +1": {"vertical_level_eV": 1.04, "relaxation_energy_eV": 0.26}, "at the fixed atoms of charge 0": {"vertical_level_eV": 0.31, "relaxation_energy_eV": 0.47}, "eV in a cell of twice the area": 0.76}}, {"charges": "+1/−2", "eV": {"HSE06": 0.49, "HISS": 0.62, "TASK": 0.31, "r²SCAN": 0.23}, "against In₀.₅Ga₀.₅As": {"in the gap": ["HSE06", "HISS", "TASK"], "over the conduction edge": ["r²SCAN"]}, "in_HSE06": {"both_charges_can_be_the_lowest": true, "mass_weighted_distortion_angstrom_root_u": 23.3, "note": "The two charges differ in their bonds, so the distortion and any relaxation energy include that rebonding, which may have a barrier.", "from the edges of In₀.₅Ga₀.₅As, eV": {"over_valence": 0.49, "under_conduction": 0.02}, "from the edges of In₀.₅Al₀.₅As, eV": {"over_valence": 0.71, "under_conduction": 0.62}, "eV in a cell of twice the area": 0.45}}, {"charges": "0/−1", "eV": {"HSE06": 0.33, "HISS": 0.28, "TASK": -0.12, "r²SCAN": -0.01}, "against In₀.₅Ga₀.₅As": {"in the gap": ["HSE06", "HISS"], "under the valence edge": ["TASK", "r²SCAN"]}, "in_HSE06": {"both_charges_can_be_the_lowest": false, "mass_weighted_distortion_angstrom_root_u": 22.5, "note": "The two charges differ in their bonds, so the distortion and any relaxation energy include that rebonding, which may have a barrier.", "from the edges of In₀.₅Ga₀.₅As, eV": {"over_valence": 0.33, "under_conduction": 0.19}, "from the edges of In₀.₅Al₀.₅As, eV": {"over_valence": 0.55, "under_conduction": 0.78}, "at the fixed atoms of charge 0": {"vertical_level_eV": 0.85, "relaxation_energy_eV": 0.53}, "eV in a cell of twice the area": 0.26}}, {"charges": "−1/−2", "eV": {"HSE06": 0.36, "HISS": 0.55, "TASK": 0.33, "r²SCAN": 0.2}, "against In₀.₅Ga₀.₅As": {"in the gap": ["HSE06", "HISS", "TASK"], "over the conduction edge": ["r²SCAN"]}, "in_HSE06": {"both_charges_can_be_the_lowest": false, "mass_weighted_distortion_angstrom_root_u": 3.8, "from the edges of In₀.₅Ga₀.₅As, eV": {"over_valence": 0.36}, "from the edges of In₀.₅Al₀.₅As, eV": {"over_valence": 0.58, "under_conduction": 0.75}, "at the fixed atoms of charge −1": {"vertical_level_eV": 0.54, "relaxation_energy_eV": 0.18}, "at the fixed atoms of charge −2": {"vertical_level_eV": 0.2, "relaxation_energy_eV": 0.16}, "eV in a cell of twice the area": 0.34}}, {"charges": "−2/−3", "eV": {"HSE06": 0.6, "HISS": 0.82, "TASK": 0.59, "r²SCAN": 0.42}, "against In₀.₅Ga₀.₅As": {"over the conduction edge": ["HSE06", "r²SCAN"], "in the gap": ["HISS", "TASK"]}, "in_HSE06": {"both_charges_can_be_the_lowest": true, "mass_weighted_distortion_angstrom_root_u": 4.2, "from the edges of In₀.₅Ga₀.₅As, eV": {"over_valence": 0.6, "under_conduction": -0.08}, "from the edges of In₀.₅Al₀.₅As, eV": {"over_valence": 0.82, "under_conduction": 0.51}, "at the fixed atoms of charge −2": {"vertical_level_eV": 0.88, "relaxation_energy_eV": 0.28}, "at the fixed atoms of charge −3": {"vertical_level_eV": 0.43, "relaxation_energy_eV": 0.17}, "eV in a cell of twice the area": 0.53}}], "U = E(q+1) + E(q−1) − 2E(q), in eV, by q": {"+2": {"HSE06": -0.47, "HISS": -0.41, "TASK": -0.46, "r²SCAN": -0.4}, "+1": {"HSE06": 1.01, "HISS": 1.01, "TASK": 1.08, "r²SCAN": 0.91}, "0": {"HSE06": -0.45, "HISS": -0.74, "TASK": -0.83, "r²SCAN": -0.51}, "−1": {"HSE06": 0.03, "HISS": 0.27, "TASK": 0.45, "r²SCAN": 0.21}, "−2": {"HSE06": 0.24, "HISS": 0.27, "TASK": 0.26, "r²SCAN": 0.23}}, "charge_states": [{"charge": "+3", "formation_energy_eV": {"HSE06": 2.78, "HISS": 2.83, "r²SCAN": 3.46}, "in_HSE06": {"net_spin_moment_mu_B": 0, "atoms": [{"atom": "As70", "bonds_angstrom": {"As68": 2.477, "Ga62": 2.525, "Ga78": 2.533, "In76": 2.662}, "bond_angles_degrees": [105.4, 106.7, 106.7, 108.6, 111.5, 117.2], "iao_charge": -0.05, "iao_charge_in_the_clean_stack": -0.17}, {"atom": "As68", "bonds_angstrom": {"As70": 2.477, "As54": 2.489, "As52": 2.519}, "bond_angles_degrees": [102.9, 104.7, 104.8], "iao_charge": 0.08, "iao_charge_in_the_clean_stack": -0.17}, {"atom": "As52", "bonds_angstrom": {"As68": 2.519, "Ga64": 2.548, "Ga48": 2.561, "In44": 2.664}, "bond_angles_degrees": [105.9, 106.4, 109.6, 110.7, 110.7, 113.3], "iao_charge": -0.04, "iao_charge_in_the_clean_stack": -0.17}, {"atom": "As54", "bonds_angstrom": {"As68": 2.489, "Ga61": 2.534, "Ga46": 2.538, "In43": 2.666}, "bond_angles_degrees": [105.5, 106.8, 107.5, 107.5, 111.2, 117.7], "iao_charge": -0.04, "iao_charge_in_the_clean_stack": -0.17}, {"atom": "Ga63", "bonds_angstrom": {"As51": 2.403, "As56": 2.412, "As71": 2.421}, "bond_angles_degrees": [117.1, 118.3, 121.3], "iao_charge": 0.25, "iao_charge_in_the_clean_stack": 0.11}, {"atom": "In75", "bonds_angstrom": {"As86": 2.56, "As69": 2.57, "As83": 2.57}, "bond_angles_degrees": [114.1, 118.7, 120.0], "iao_charge": 0.36, "iao_charge_in_the_clean_stack": 0.24}, {"atom": "Ga80", "bonds_angstrom": {"As84": 2.401, "As88": 2.412, "As72": 2.419}, "bond_angles_degrees": [117.1, 118.2, 121.0], "iao_charge": 0.24, "iao_charge_in_the_clean_stack": 0.11}], "distances_across_the_defect_angstrom": {"As70–As68": 2.48, "As68–As54": 2.49, "As68–As52": 2.52, "As70–As54": 3.88, "As70–As52": 3.96, "As52–As54": 3.97}, "new_bonds_angstrom": {"As52–As68": 2.52, "As54–As68": 2.49, "As68–As70": 2.48}, "broken_bonds_angstrom": {"Ga63–As68": 4.6, "As68–In75": 4.35, "As68–Ga80": 4.57}, "largest_move_of_a_host_atom_angstrom": {"within 5 Å": 2.48, "beyond": 0.13}, "localised_orbitals": [{"eV": 0.53, "spin": "both", "filling": 0.0, "share_on_the_near_atoms": 0.57, "largest_shares": {"In75": 0.12, "As68": 0.09, "Ga80": 0.08, "Ga63": 0.08}}], "included_correction_for_periodic_images_eV": 0.24, "near_atoms_angstrom": {"As68": [0.02, 0.14, 0.12], "As52": [1.4, -1.35, -1.38], "As70": [-1.51, -1.41, 1.31], "As54": [-1.52, 1.34, -1.43], "Ga64": [2.88, -2.89, 0.0], "Ga78": [-2.91, 0.01, 2.87], "In76": [0.01, -2.91, 2.89], "Ga48": [2.85, 0.06, -2.95], "Ga61": [-2.93, 2.92, -0.03], "In43": [0.01, 2.91, -2.96], "In44": [-0.07, -2.92, -2.96], "Ga62": [-2.95, -2.93, -0.1], "Ga46": [-2.96, -0.05, -2.98], "In75": [-0.25, 3.2, 3.19], "Ga80": [3.27, -0.33, 3.3], "Ga63": [3.27, 3.35, -0.36], "As56": [4.3, 1.47, -1.47], "As72": [4.33, -1.46, 1.44], "As50": [-4.36, -1.46, -1.49], "As86": [-1.59, 1.41, 4.43], "As69": [-1.6, 4.47, 1.4], "As84": [1.57, -1.53, 4.49], "As51": [1.55, 4.53, -1.56], "As88": [4.36, 1.51, 4.41], "As71": [4.37, 4.48, 1.47], "As83": [1.67, 4.43, 4.37]}}, "change of HSE06's formation energy in a cell of twice the area, eV": 0.04}, {"charge": "+2", "formation_energy_eV": {"HSE06": 3.02, "HISS": 3.26, "r²SCAN": 3.45}, "in_HSE06": {"net_spin_moment_mu_B": 1, "atoms": [{"atom": "As70", "bonds_angstrom": {"As68": 2.482, "Ga62": 2.522, "Ga78": 2.537, "In76": 2.663}, "bond_angles_degrees": [105.5, 105.9, 106.3, 108.3, 112.6, 117.5], "iao_charge": -0.06, "iao_charge_in_the_clean_stack": -0.17}, {"atom": "As68", "bonds_angstrom": {"As70": 2.482, "As54": 2.496, "As52": 2.546}, "bond_angles_degrees": [102.7, 104.6, 104.9], "iao_charge": 0.11, "iao_charge_in_the_clean_stack": -0.17}, {"atom": "As52", "bonds_angstrom": {"Ga64": 2.545, "As68": 2.546, "Ga48": 2.549, "In44": 2.657}, "bond_angles_degrees": [106.1, 106.2, 110.0, 110.5, 110.8, 113.0], "iao_charge": -0.06, "iao_charge_in_the_clean_stack": -0.17}, {"atom": "As54", "bonds_angstrom": {"As68": 2.496, "Ga46": 2.532, "Ga61": 2.539, "In43": 2.659}, "bond_angles_degrees": [105.2, 106.3, 107.2, 107.5, 112.4, 117.4], "iao_charge": -0.05, "iao_charge_in_the_clean_stack": -0.17}, {"atom": "In75", "bonds_angstrom": {"As86": 2.646, "As69": 2.652, "As83": 2.659}, "bond_angles_degrees": [101.0, 106.4, 106.7], "iao_charge": 0.13, "iao_charge_in_the_clean_stack": 0.24}, {"atom": "Ga63", "bonds_angstrom": {"As51": 2.411, "As71": 2.42, "As56": 2.428}, "bond_angles_degrees": [115.8, 117.9, 120.0], "iao_charge": 0.22, "iao_charge_in_the_clean_stack": 0.11}, {"atom": "Ga80", "bonds_angstrom": {"As84": 2.407, "As88": 2.416, "As72": 2.429}, "bond_angles_degrees": [115.6, 117.8, 120.1], "iao_charge": 0.2, "iao_charge_in_the_clean_stack": 0.11}], "distances_across_the_defect_angstrom": {"As70–As68": 2.48, "As68–As54": 2.5, "As68–As52": 2.55, "As70–As54": 3.89, "As70–As52": 3.98, "As52–As54": 4.0}, "new_bonds_angstrom": {"As52–As68": 2.55, "As54–As68": 2.5, "As68–As70": 2.48}, "broken_bonds_angstrom": {"Ga63–As68": 4.51, "As68–In75": 3.73, "As68–Ga80": 4.49}, "largest_move_of_a_host_atom_angstrom": {"within 5 Å": 2.46, "beyond": 0.12}, "hirshfeld_spins": {"In75": 0.34, "As83": 0.07, "Ga63": 0.05}, "hyperfine_couplings_MHz": [{"atom": "In75", "isotope": "In-115", "isotropic": 2107.0, "principal_values": [2010.2, 2015.0, 2295.8]}, {"atom": "As68", "isotope": "As-75", "isotropic": 699.4, "principal_values": [683.3, 706.5, 708.4]}, {"atom": "As52", "isotope": "As-75", "isotropic": 83.8, "principal_values": [68.0, 68.3, 115.0]}, {"atom": "As83", "isotope": "As-75", "isotropic": 61.2, "principal_values": [35.3, 37.9, 110.5]}], "localised_orbitals": [{"eV": -0.23, "spin": "up", "filling": 1.0, "share_on_the_near_atoms": 0.47, "largest_shares": {"In75": 0.24, "As83": 0.07, "As68": 0.04, "Ga63": 0.04}}, {"eV": 0.41, "spin": "down", "filling": 0.0, "share_on_the_near_atoms": 0.55, "largest_shares": {"In75": 0.21, "Ga63": 0.07, "Ga80": 0.06, "As68": 0.06}}, {"eV": 1.0, "spin": "up", "filling": 0.0, "share_on_the_near_atoms": 0.49, "largest_shares": {"As68": 0.11, "Ga63": 0.08, "As52": 0.06, "Ga64": 0.05}}], "included_correction_for_periodic_images_eV": 0.12, "near_atoms_angstrom": {"As68": [0.01, 0.15, 0.14], "As52": [1.41, -1.35, -1.36], "As70": [-1.52, -1.4, 1.33], "As54": [-1.53, 1.36, -1.4], "In75": [0.15, 2.81, 2.76], "Ga64": [2.87, -2.9, 0.02], "Ga48": [2.86, 0.06, -2.92], "Ga78": [-2.89, 0.03, 2.91], "In76": [0.02, -2.91, 2.89], "In44": [-0.06, -2.91, -2.93], "In43": [0.0, 2.92, -2.92], "Ga61": [-2.91, 2.96, 0.0], "Ga62": [-2.95, -2.93, -0.08], "Ga46": [-2.97, -0.04, -2.95], "Ga80": [3.21, -0.26, 3.26], "Ga63": [3.2, 3.31, -0.27], "As56": [4.28, 1.48, -1.44], "As72": [4.31, -1.45, 1.45], "As50": [-4.36, -1.45, -1.48], "As86": [-1.51, 1.49, 4.35], "As69": [-1.54, 4.4, 1.47], "As84": [1.56, -1.52, 4.48], "As51": [1.54, 4.53, -1.53], "As83": [1.61, 4.38, 4.33], "As88": [4.36, 1.52, 4.42], "As71": [4.37, 4.49, 1.49]}}, "change of HSE06's formation energy in a cell of twice the area, eV": 0.07, "higher_forms_without_the_electronic_search": {"r²SCAN": [{"eV_higher": 0.1, "net_spin_moment_mu_B": 1, "new_bonds_angstrom": {"As52–As54": 2.5, "As52–As68": 2.56, "As52–As70": 2.5}, "broken_bonds_angstrom": {"In44–As52": 3.67, "Ga48–As52": 4.53, "As52–Ga64": 4.49}}]}}, {"charge": "+1", "formation_energy_eV": {"HSE06": 2.79, "HISS": 3.27, "r²SCAN": 3.04}, "in_HSE06": {"net_spin_moment_mu_B": 0, "atoms": [{"atom": "As70", "bonds_angstrom": {"As68": 2.468, "As52": 2.495, "As54": 2.521}, "bond_angles_degrees": [103.6, 105.0, 105.9], "iao_charge": 0.12, "iao_charge_in_the_clean_stack": -0.17}, {"atom": "As68", "bonds_angstrom": {"As70": 2.468, "Ga63": 2.512, "Ga80": 2.537, "In75": 2.668}, "bond_angles_degrees": [103.4, 105.3, 105.6, 109.8, 114.3, 117.4], "iao_charge": -0.06, "iao_charge_in_the_clean_stack": -0.17}, {"atom": "As52", "bonds_angstrom": {"As70": 2.495, "Ga48": 2.527, "Ga64": 2.552, "In44": 2.665}, "bond_angles_degrees": [103.7, 106.5, 107.1, 109.5, 112.3, 116.8], "iao_charge": -0.06, "iao_charge_in_the_clean_stack": -0.17}, {"atom": "As54", "bonds_angstrom": {"As70": 2.521, "Ga46": 2.552, "Ga61": 2.561, "In43": 2.654}, "bond_angles_degrees": [106.9, 108.1, 109.2, 109.5, 110.9, 112.1], "iao_charge": -0.06, "iao_charge_in_the_clean_stack": -0.17}, {"atom": "Ga62", "bonds_angstrom": {"As53": 2.506, "As65": 2.507, "As50": 2.6, "In76": 2.961}, "bond_angles_degrees": [99.1, 100.4, 102.4, 103.3, 107.1, 141.5], "iao_charge": 0.01, "iao_charge_in_the_clean_stack": 0.11}, {"atom": "In76", "bonds_angstrom": {"As85": 2.697, "As67": 2.697, "As84": 2.828, "Ga62": 2.961}, "bond_angles_degrees": [88.6, 94.0, 100.4, 103.1, 105.1, 157.2], "iao_charge": 0.15, "iao_charge_in_the_clean_stack": 0.24}, {"atom": "Ga78", "bonds_angstrom": {"As86": 2.406, "As82": 2.417, "As66": 2.418}, "bond_angles_degrees": [115.7, 118.1, 121.4], "iao_charge": 0.22, "iao_charge_in_the_clean_stack": 0.11}], "distances_across_the_defect_angstrom": {"As70–As68": 2.47, "As70–As52": 2.49, "As70–As54": 2.52, "As68–As52": 3.9, "As68–As54": 3.96, "As52–As54": 4.0}, "new_bonds_angstrom": {"As52–As70": 2.49, "As54–As70": 2.52, "Ga62–In76": 2.96, "As68–As70": 2.47}, "broken_bonds_angstrom": {"Ga62–As70": 3.97, "As70–In76": 3.6, "As70–Ga78": 4.58}, "largest_move_of_a_host_atom_angstrom": {"within 5 Å": 2.53, "beyond": 0.23}, "localised_orbitals": [{"eV": 1.01, "spin": "both", "filling": 0.0, "share_on_the_near_atoms": 0.47, "largest_shares": {"As70": 0.08, "In76": 0.07, "Ga62": 0.07, "As54": 0.05}}], "included_correction_for_periodic_images_eV": 0.03, "near_atoms_angstrom": {"As70": [0.05, -0.09, 0.12], "As54": [-1.37, 1.39, -1.36], "As52": [1.57, -1.33, -1.42], "As68": [1.56, 1.46, 1.31], "In76": [-0.52, -2.84, 2.37], "Ga62": [-2.62, -3.03, 0.29], "Ga46": [-2.84, -0.07, -2.84], "Ga80": [2.83, -0.07, 2.88], "Ga61": [-2.83, 2.95, 0.04], "In75": [-0.03, 2.93, 2.86], "In44": [0.02, -2.94, -2.88], "In43": [0.11, 2.93, -2.93], "Ga64": [2.93, -2.95, 0.02], "Ga63": [3.02, 2.95, -0.09], "Ga48": [3.02, 0.05, -2.95], "As50": [-4.08, -1.54, -1.27], "As84": [1.3, -1.58, 4.12], "Ga78": [-3.26, 0.31, 3.26], "As66": [-4.32, 1.5, 1.45], "As67": [1.51, -4.36, 1.46], "As53": [-1.53, -4.47, -1.44], "As86": [-1.57, 1.54, 4.46], "As85": [-1.61, -4.36, 4.31], "As65": [-4.31, -4.45, 1.48], "As82": [-4.38, -1.5, 4.41]}}, "change of HSE06's formation energy in a cell of twice the area, eV": 0.16, "higher_forms_without_the_electronic_search": {"HSE06": [{"eV_higher": 0.19, "net_spin_moment_mu_B": 0, "new_bonds_angstrom": {"As52–As70": 2.49, "As54–As70": 2.53, "As68–As70": 2.48}, "broken_bonds_angstrom": {"Ga62–As70": 4.58, "As70–In76": 3.6, "As70–Ga78": 3.99}}], "r²SCAN": [{"eV_higher": 0.18, "net_spin_moment_mu_B": 0, "new_bonds_angstrom": {"As52–As70": 2.5, "As54–As70": 2.54, "As68–As70": 2.49}, "broken_bonds_angstrom": {"Ga62–As70": 4.56, "As70–In76": 3.55, "As70–Ga78": 4.0}}, {"eV_higher": 0.23, "net_spin_moment_mu_B": 0, "new_bonds_angstrom": {"In44–Ga64": 2.92, "As52–As54": 2.48, "As52–As68": 2.52, "As52–As70": 2.5}, "broken_bonds_angstrom": {"In44–As52": 3.64, "Ga48–As52": 4.6, "As52–Ga64": 3.98}}, {"eV_higher": 0.87, "net_spin_moment_mu_B": 0}]}}, {"charge": "0", "formation_energy_eV": {"HSE06": 3.57, "HISS": 4.3, "r²SCAN": 3.54}, "in_HSE06": {"net_spin_moment_mu_B": 1, "atoms": [{"atom": "As70", "bonds_angstrom": {"As68": 2.474, "As52": 2.495, "As54": 2.521}, "bond_angles_degrees": [103.6, 105.1, 106.4], "iao_charge": 0.13, "iao_charge_in_the_clean_stack": -0.17}, {"atom": "As68", "bonds_angstrom": {"As70": 2.474, "Ga63": 2.513, "Ga80": 2.547, "In75": 2.677}, "bond_angles_degrees": [103.9, 105.4, 105.7, 109.7, 113.9, 117.4], "iao_charge": -0.06, "iao_charge_in_the_clean_stack": -0.17}, {"atom": "As52", "bonds_angstrom": {"As70": 2.495, "Ga48": 2.515, "Ga64": 2.559, "In44": 2.662}, "bond_angles_degrees": [103.8, 105.7, 106.1, 109.9, 113.6, 116.6], "iao_charge": -0.06, "iao_charge_in_the_clean_stack": -0.17}, {"atom": "As54", "bonds_angstrom": {"As70": 2.521, "Ga46": 2.55, "Ga61": 2.568, "In43": 2.649}, "bond_angles_degrees": [107.5, 108.6, 109.2, 109.2, 110.5, 111.6], "iao_charge": -0.06, "iao_charge_in_the_clean_stack": -0.17}, {"atom": "Ga62", "bonds_angstrom": {"As53": 2.501, "As65": 2.506, "As50": 2.574, "In76": 2.974}, "bond_angles_degrees": [98.6, 101.9, 105.0, 107.5, 108.0, 134.1], "iao_charge": 0.0, "iao_charge_in_the_clean_stack": 0.11}, {"atom": "In76", "bonds_angstrom": {"As85": 2.734, "As84": 2.878, "As67": 2.891, "Ga62": 2.974}, "bond_angles_degrees": [80.9, 91.8, 92.6, 98.9, 100.8, 167.4], "iao_charge": 0.13, "iao_charge_in_the_clean_stack": 0.24}, {"atom": "Ga78", "bonds_angstrom": {"As86": 2.462, "As82": 2.484, "As66": 2.537}, "bond_angles_degrees": [104.2, 108.8, 111.1], "iao_charge": 0.03, "iao_charge_in_the_clean_stack": 0.11}], "distances_across_the_defect_angstrom": {"As70–As68": 2.47, "As70–As52": 2.49, "As70–As54": 2.52, "As68–As52": 3.91, "As68–As54": 3.97, "As52–As54": 4.02}, "new_bonds_angstrom": {"As52–As70": 2.49, "As54–As70": 2.52, "Ga62–In76": 2.97, "As68–As70": 2.47}, "broken_bonds_angstrom": {"Ga62–As70": 4.01, "As70–In76": 3.43, "As70–Ga78": 4.11}, "largest_move_of_a_host_atom_angstrom": {"within 5 Å": 2.53, "beyond": 0.21}, "hirshfeld_spins": {"Ga78": 0.21, "Ga62": 0.14, "In76": 0.08, "As86": 0.05}, "hyperfine_couplings_MHz": [{"atom": "Ga62", "isotope": "Ga-69", "isotropic": 985.9, "principal_values": [956.4, 961.4, 1040.1]}, {"atom": "Ga78", "isotope": "Ga-69", "isotropic": 853.0, "principal_values": [802.8, 806.5, 949.8]}, {"atom": "In76", "isotope": "In-115", "isotropic": -530.0, "principal_values": [-561.5, -551.6, -476.9]}, {"atom": "As86", "isotope": "As-75", "isotropic": 108.5, "principal_values": [91.6, 95.0, 138.8]}], "localised_orbitals": [{"eV": 0.31, "spin": "up", "filling": 1.0, "share_on_the_near_atoms": 0.41, "largest_shares": {"Ga78": 0.16, "Ga62": 0.11, "In76": 0.07, "As86": 0.05}}, {"eV": 0.88, "spin": "down", "filling": 0.0, "share_on_the_near_atoms": 0.45, "largest_shares": {"Ga78": 0.14, "Ga62": 0.13, "In76": 0.08, "As53": 0.04}}, {"eV": 1.31, "spin": "up", "filling": 0.0, "share_on_the_near_atoms": 0.47, "largest_shares": {"As70": 0.11, "As54": 0.08, "Ga61": 0.05, "As52": 0.04}}, {"eV": 1.35, "spin": "down", "filling": 0.0, "share_on_the_near_atoms": 0.44, "largest_shares": {"As70": 0.11, "As54": 0.07, "Ga61": 0.05, "Ga64": 0.04}}], "included_correction_for_periodic_images_eV": -0.01, "near_atoms_angstrom": {"As70": [0.04, -0.1, 0.11], "As54": [-1.38, 1.38, -1.36], "As68": [1.55, 1.44, 1.32], "As52": [1.58, -1.34, -1.42], "In76": [-0.76, -2.52, 2.41], "Ga46": [-2.85, -0.08, -2.84], "Ga80": [2.84, -0.08, 2.9], "Ga62": [-2.69, -3.04, 0.21], "Ga61": [-2.87, 2.9, 0.08], "In44": [0.02, -2.94, -2.87], "In75": [-0.04, 2.92, 2.89], "In43": [0.1, 2.94, -2.9], "Ga64": [2.9, -2.96, 0.06], "Ga78": [-2.83, -0.08, 3.04], "Ga48": [3.02, 0.05, -2.94], "Ga63": [3.01, 2.96, -0.06], "As50": [-4.13, -1.54, -1.3], "As84": [1.32, -1.56, 4.16], "As66": [-4.22, 1.4, 1.52], "As67": [1.39, -4.24, 1.54], "As86": [-1.59, 1.51, 4.46], "As53": [-1.54, -4.5, -1.47], "As85": [-1.61, -4.33, 4.28], "As82": [-4.35, -1.49, 4.41], "As65": [-4.33, -4.46, 1.47]}}, "change of HSE06's formation energy in a cell of twice the area, eV": 0.14, "higher_forms_without_the_electronic_search": {"HSE06": [{"eV_higher": 0.37, "net_spin_moment_mu_B": 1}], "r²SCAN": [{"eV_higher": 0.12, "net_spin_moment_mu_B": 1}, {"eV_higher": 0.2, "net_spin_moment_mu_B": 1, "new_bonds_angstrom": {"In44–Ga64": 2.93, "As52–As54": 2.48, "As52–As68": 2.52, "As52–As70": 2.5}, "broken_bonds_angstrom": {"In44–As52": 3.5, "Ga48–As52": 4.08, "As52–Ga64": 4.05}}, {"eV_higher": 0.35, "net_spin_moment_mu_B": 1, "new_bonds_angstrom": {"As54–As68": 2.62}, "broken_bonds_angstrom": {"As68–Ga80": 4.06}}]}}, {"charge": "−1", "formation_energy_eV": {"HSE06": 3.9, "HISS": 4.58, "r²SCAN": 3.53}, "in_HSE06": {"net_spin_moment_mu_B": 2, "atoms": [{"atom": "As70", "bonds_angstrom": {"Ga62": 2.467, "Ga78": 2.483, "In76": 2.644}, "bond_angles_degrees": [99.9, 100.0, 104.9], "iao_charge": -0.2, "iao_charge_in_the_clean_stack": -0.17}, {"atom": "As68", "bonds_angstrom": {"Ga63": 2.467, "Ga80": 2.483, "In75": 2.644}, "bond_angles_degrees": [99.9, 100.1, 105.0], "iao_charge": -0.2, "iao_charge_in_the_clean_stack": -0.17}, {"atom": "As52", "bonds_angstrom": {"Ga48": 2.486, "Ga64": 2.496, "In44": 2.64}, "bond_angles_degrees": [105.8, 107.6, 112.3], "iao_charge": -0.07, "iao_charge_in_the_clean_stack": -0.17}, {"atom": "As54", "bonds_angstrom": {"Ga46": 2.486, "Ga61": 2.496, "In43": 2.639}, "bond_angles_degrees": [105.8, 107.7, 112.3], "iao_charge": -0.07, "iao_charge_in_the_clean_stack": -0.17}], "distances_across_the_defect_angstrom": {"As68–As52": 3.58, "As70–As54": 3.58, "As70–As68": 3.76, "As70–As52": 3.91, "As68–As54": 3.91, "As52–As54": 4.15}, "largest_move_of_a_host_atom_angstrom": {"within 5 Å": 0.44, "beyond": 0.11}, "hirshfeld_spins": {"As54": 0.48, "As52": 0.48, "As68": 0.12, "As70": 0.12}, "hyperfine_couplings_MHz": [{"atom": "As52", "isotope": "As-75", "isotropic": 179.8, "principal_values": [97.0, 99.9, 342.5]}, {"atom": "As54", "isotope": "As-75", "isotropic": 179.1, "principal_values": [96.0, 98.8, 342.4]}, {"atom": "As68", "isotope": "As-75", "isotropic": 147.1, "principal_values": [128.8, 130.6, 182.0]}, {"atom": "As70", "isotope": "As-75", "isotropic": 144.4, "principal_values": [126.7, 128.5, 178.2]}], "localised_orbitals": [{"eV": -0.4, "spin": "up", "filling": 1.0, "share_on_the_near_atoms": 0.36, "largest_shares": {"As68": 0.08, "As70": 0.06, "As52": 0.05, "As71": 0.04}}, {"eV": 0.53, "spin": "down", "filling": 0.0, "share_on_the_near_atoms": 0.65, "largest_shares": {"As54": 0.16, "As52": 0.16, "As68": 0.08, "As70": 0.07}}, {"eV": 0.72, "spin": "down", "filling": 0.0, "share_on_the_near_atoms": 0.67, "largest_shares": {"As54": 0.23, "As52": 0.23, "As49": 0.04, "As55": 0.04}}], "included_correction_for_periodic_images_eV": 0.03, "near_atoms_angstrom": {"As70": [-1.43, -1.21, 1.16], "As68": [1.43, 1.21, 1.16], "As52": [1.57, -1.35, -1.33], "As54": [-1.57, 1.35, -1.33], "In76": [-0.07, -2.8, 2.77], "In75": [0.07, 2.8, 2.77], "In44": [0.0, -2.87, -2.8], "In43": [0.0, 2.87, -2.8], "Ga78": [-2.88, -0.06, 2.81], "Ga80": [2.88, 0.06, 2.81], "Ga62": [-2.9, -2.88, 0.08], "Ga63": [2.9, 2.88, 0.07], "Ga46": [-2.96, -0.02, -2.88], "Ga48": [2.96, 0.02, -2.88], "Ga64": [2.95, -2.92, 0.03], "Ga61": [-2.95, 2.93, 0.03], "As50": [-4.33, -1.5, -1.45]}}, "change of HSE06's formation energy in a cell of twice the area, eV": 0.07, "higher_forms_without_the_electronic_search": {"HSE06": [{"eV_higher": 0.25, "net_spin_moment_mu_B": 0}], "r²SCAN": [{"eV_higher": 0.13, "net_spin_moment_mu_B": 0}, {"eV_higher": 0.33, "net_spin_moment_mu_B": 0, "new_bonds_angstrom": {"As52–As70": 2.5, "As54–As70": 2.54, "Ga62–In76": 2.79, "As68–As70": 2.49, "In76–Ga78": 2.78}, "broken_bonds_angstrom": {"Ga62–As70": 3.96, "As67–In76": 3.23, "As70–In76": 3.24, "As70–Ga78": 4.03}}, {"eV_higher": 0.48, "net_spin_moment_mu_B": 0, "new_bonds_angstrom": {"As54–As68": 2.66}, "broken_bonds_angstrom": {"As68–Ga80": 3.92}}]}}, {"charge": "−2", "formation_energy_eV": {"HSE06": 4.26, "HISS": 5.13, "r²SCAN": 3.73}, "in_HSE06": {"net_spin_moment_mu_B": 1, "atoms": [{"atom": "As70", "bonds_angstrom": {"Ga62": 2.467, "Ga78": 2.471, "In76": 2.604}, "bond_angles_degrees": [100.1, 100.7, 103.1], "iao_charge": -0.21, "iao_charge_in_the_clean_stack": -0.17}, {"atom": "As68", "bonds_angstrom": {"Ga80": 2.471, "Ga63": 2.479, "In75": 2.636}, "bond_angles_degrees": [98.9, 100.5, 104.9], "iao_charge": -0.2, "iao_charge_in_the_clean_stack": -0.17}, {"atom": "As52", "bonds_angstrom": {"Ga48": 2.491, "Ga64": 2.502, "In44": 2.637}, "bond_angles_degrees": [107.2, 108.3, 113.9], "iao_charge": -0.05, "iao_charge_in_the_clean_stack": -0.17}, {"atom": "As54", "bonds_angstrom": {"Ga46": 2.451, "Ga61": 2.469, "In43": 2.599}, "bond_angles_degrees": [99.7, 102.1, 104.6], "iao_charge": -0.2, "iao_charge_in_the_clean_stack": -0.17}], "distances_across_the_defect_angstrom": {"As70–As54": 3.5, "As68–As52": 3.6, "As70–As68": 3.7, "As68–As54": 3.74, "As70–As52": 3.91, "As52–As54": 4.0}, "largest_move_of_a_host_atom_angstrom": {"within 5 Å": 0.45, "beyond": 0.12}, "hirshfeld_spins": {"As52": 0.51}, "hyperfine_couplings_MHz": [{"atom": "As52", "isotope": "As-75", "isotropic": 326.3, "principal_values": [147.0, 149.0, 682.8]}, {"atom": "As68", "isotope": "As-75", "isotropic": 207.0, "principal_values": [188.5, 190.5, 242.1]}, {"atom": "As55", "isotope": "As-75", "isotropic": 24.2, "principal_values": [4.2, 5.1, 63.4]}, {"atom": "As40", "isotope": "As-75", "isotropic": 28.6, "principal_values": [14.3, 15.0, 56.5]}], "localised_orbitals": [{"eV": -0.06, "spin": "up", "filling": 1.0, "share_on_the_near_atoms": 0.4, "largest_shares": {"As68": 0.13, "As70": 0.09, "As88": 0.03, "As71": 0.03}}, {"eV": -0.02, "spin": "down", "filling": 1.0, "share_on_the_near_atoms": 0.38, "largest_shares": {"As70": 0.11, "As68": 0.1, "As65": 0.03, "As82": 0.02}}, {"eV": 0.2, "spin": "up", "filling": 1.0, "share_on_the_near_atoms": 0.52, "largest_shares": {"As54": 0.21, "As70": 0.12, "As37": 0.04, "In76": 0.04}}, {"eV": 0.23, "spin": "down", "filling": 1.0, "share_on_the_near_atoms": 0.55, "largest_shares": {"As54": 0.21, "As70": 0.12, "In76": 0.04, "As68": 0.04}}, {"eV": 0.89, "spin": "down", "filling": 0.0, "share_on_the_near_atoms": 0.67, "largest_shares": {"As52": 0.41}}], "included_correction_for_periodic_images_eV": 0.11, "near_atoms_angstrom": {"As68": [1.43, 1.18, 1.17], "As70": [-1.36, -1.25, 1.2], "As54": [-1.42, 1.25, -1.25], "As52": [1.6, -1.38, -1.36], "In75": [0.07, 2.79, 2.75], "Ga78": [-2.85, -0.09, 2.79], "In76": [-0.09, -2.85, 2.81], "In43": [-0.1, 2.87, -2.79], "In44": [-0.02, -2.86, -2.82], "Ga80": [2.89, 0.05, 2.81], "Ga62": [-2.87, -2.86, 0.09], "Ga46": [-2.9, 0.11, -2.84], "Ga63": [2.88, 2.86, 0.07], "Ga61": [-2.88, 2.87, -0.09], "Ga48": [2.95, 0.04, -2.89], "Ga64": [2.96, -2.93, 0.05], "As50": [-4.28, -1.46, -1.46]}}, "change of HSE06's formation energy in a cell of twice the area, eV": 0.05, "higher_forms_without_the_electronic_search": {"r²SCAN": [{"eV_higher": 1.08, "net_spin_moment_mu_B": 1, "new_bonds_angstrom": {"As52–As68": 2.79, "As54–As68": 2.47, "Ga63–In75": 2.77, "As68–As70": 2.47, "In75–Ga80": 2.75}, "broken_bonds_angstrom": {"Ga63–As68": 3.98, "As68–Ga80": 4.07, "As69–In75": 3.3, "In75–As86": 3.1}}, {"eV_higher": 1.32, "net_spin_moment_mu_B": 1, "new_bonds_angstrom": {"In43–Ga46": 2.81, "In43–Ga61": 2.78, "As52–As54": 2.48, "As54–As68": 2.5, "As54–As70": 2.66}, "broken_bonds_angstrom": {"As36–In43": 3.07, "In43–As51": 3.06, "In43–As54": 3.04, "Ga46–As54": 3.88, "As54–Ga61": 4.0}}]}}, {"charge": "−3", "formation_energy_eV": {"HSE06": 4.86, "HISS": 5.95, "r²SCAN": 4.15}, "in_HSE06": {"net_spin_moment_mu_B": 0, "atoms": [{"atom": "As70", "bonds_angstrom": {"Ga78": 2.463, "Ga62": 2.477, "In76": 2.603}, "bond_angles_degrees": [99.7, 101.9, 103.8], "iao_charge": -0.19, "iao_charge_in_the_clean_stack": -0.17}, {"atom": "As68", "bonds_angstrom": {"Ga80": 2.463, "Ga63": 2.477, "In75": 2.602}, "bond_angles_degrees": [99.7, 101.9, 103.7], "iao_charge": -0.19, "iao_charge_in_the_clean_stack": -0.17}, {"atom": "As52", "bonds_angstrom": {"Ga48": 2.457, "Ga64": 2.457, "In44": 2.6}, "bond_angles_degrees": [100.2, 101.6, 105.2], "iao_charge": -0.2, "iao_charge_in_the_clean_stack": -0.17}, {"atom": "As54", "bonds_angstrom": {"Ga46": 2.457, "Ga61": 2.457, "In43": 2.601}, "bond_angles_degrees": [100.2, 101.6, 105.2], "iao_charge": -0.2, "iao_charge_in_the_clean_stack": -0.17}], "distances_across_the_defect_angstrom": {"As70–As54": 3.47, "As68–As52": 3.48, "As70–As68": 3.69, "As70–As52": 3.72, "As68–As54": 3.72, "As52–As54": 3.82}, "largest_move_of_a_host_atom_angstrom": {"within 5 Å": 0.42, "beyond": 0.09}, "localised_orbitals": [{"eV": 0.16, "spin": "both", "filling": 1.0, "share_on_the_near_atoms": 0.44, "largest_shares": {"As70": 0.12, "As68": 0.12, "Ga62": 0.03, "Ga63": 0.03}}, {"eV": 0.4, "spin": "both", "filling": 1.0, "share_on_the_near_atoms": 0.58, "largest_shares": {"As68": 0.11, "As70": 0.1, "As54": 0.1, "As52": 0.1}}, {"eV": 0.47, "spin": "both", "filling": 1.0, "share_on_the_near_atoms": 0.54, "largest_shares": {"As52": 0.15, "As54": 0.15, "As49": 0.04, "As55": 0.04}}], "included_correction_for_periodic_images_eV": 0.25, "near_atoms_angstrom": {"As70": [-1.37, -1.23, 1.21], "As68": [1.38, 1.23, 1.21], "As54": [-1.44, 1.26, -1.22], "As52": [1.44, -1.26, -1.22], "In76": [-0.08, -2.84, 2.78], "In43": [-0.09, 2.84, -2.78], "In44": [0.09, -2.84, -2.78], "In75": [0.08, 2.85, 2.78], "Ga78": [-2.87, -0.07, 2.79], "Ga80": [2.87, 0.07, 2.79], "Ga62": [-2.86, -2.85, 0.07], "Ga63": [2.86, 2.85, 0.07], "Ga46": [-2.89, 0.1, -2.83], "Ga48": [2.89, -0.1, -2.83], "Ga64": [2.89, -2.88, -0.1], "Ga61": [-2.89, 2.88, -0.1], "As50": [-4.3, -1.46, -1.46]}}, "change of HSE06's formation energy in a cell of twice the area, eV": -0.01}], "agreement_of_the_functionals": {"formation_energies_of_one_sign": "7 of 7"}, "run_times": ["r²SCAN relaxation in our DFT code (192 atoms): 98 s on 16 vCPUs (AMD EPYC).", "search of the defect's forms with the learned potential PET-MAD, 2 runs (191 atoms): 151 to 238 s each on 16 vCPUs (AMD EPYC).", "r²SCAN single point with a search for lower states in our DFT code (192 atoms): 137 s on 32 vCPUs (AMD EPYC).", "r²SCAN rough single points on the proposed forms in our DFT code, 6 runs (191 atoms): 198 to 621 s each on 16 vCPUs (AMD EPYC 9755, Intel Xeon 6975P-C, Intel Xeon Platinum 8124M, Intel Xeon Platinum 8259CL).", "r²SCAN relaxation in our DFT code, 70 runs (191 to 192 atoms): 12 to 52 s each on one H100.", "relaxations with a learned potential, and not DFT, 12 runs (191 atoms): 3 to 11 s each on one shared H100.", "r²SCAN single point with a search for lower states in our DFT code, 7 runs (191 atoms): 16 to 36 s each on one H100.", "HSE06 relaxation in our DFT code (192 atoms): 211 s on 32 vCPUs (AMD EPYC).", "HSE06 single point with a search for lower states in our DFT code (192 atoms): 59 s on one H200.", "HSE06 relaxation in our DFT code, 19 runs (191 to 384 atoms): 21 to 188 s each on one H100.", "HSE06 single point with a search for lower states in our DFT code, 17 runs (191 atoms): 62 to 139 s each on one H100.", "HISS single point with a search for lower states in our DFT code, 8 runs (191 to 192 atoms): 77 to 140 s each on one H100.", "TASK single point with a search for lower states in our DFT code, 7 runs (191 atoms): 17 to 37 s each on one H100.", "TASK single point with a search for lower states in our DFT code (192 atoms): 144 s on 32 vCPUs (AMD EPYC)."]}